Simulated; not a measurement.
{"formula": "KSbSe2", "space_group": "P-1", "property": "the gap and the moments in a hybrid functional", "method": {"name": "a hybrid functional, starting from the crystal as relaxed in r²SCAN+rVV10", "program": "dft", "settings": {"hybrid": "PBE0"}, "run_in": "PBE0", "as_run": ["The DFT code calculated the crystal as relaxed in r²SCAN+rVV10, with no atom moved, in PBE0, which has 25% exact exchange at every range, with the rest of exchange and correlation from PBE."], "in_general": "Bands and any moments are made self-consistent in the hybrid from the ground state's magnetic order, with atoms held and without spin–orbit coupling. The less a crystal screens, the more exact exchange it needs. In our tests against 125 nonmagnetic solids' measured gaps, HSE06 was mostly nearer where PBE0 gave under 5 eV, which averaged 0.5 too wide. PBE0 was nearer above. Beyond 6.5 eV both fell short. The DFT code gives the levels and the moments, and our own scripts find the band edges among them."}, "notes": ["The DFT code calculated the crystal as relaxed in r²SCAN+rVV10, with no atom moved, in PBE0, which has 25% exact exchange at every range, with the rest of exchange and correlation from PBE."], "values": {"band_gap_by_PBE0_in_eV": 2.74}, "structure": {"cell": {"a": 6.435, "b": 6.435, "c": 12.427, "alpha": 99.34, "beta": 99.13, "gamma": 103.32}, "sites": [["K", "2i", 0.063, 0.3236, 0.1538], ["K", "2i", 0.4125, 0.7244, 0.5868], ["Sb", "2i", 0.0772, 0.1989, 0.65], ["Sb", "2i", 0.4897, 0.7742, 0.087], ["Se", "2i", 0.0681, 0.216, 0.4066], ["Se", "2i", 0.1009, 0.2142, 0.8796], ["Se", "2i", 0.4757, 0.8155, 0.8628], ["Se", "2i", 0.493, 0.2524, 0.6753]], "relaxed_in": "r²SCAN+rVV10", "starting_structure": "a measured one from the Crystallography Open Database"}, "notes_on_the_results": {"notes": ["Band gap (PBE0): 2.74 eV, indirect, from the zone-boundary point k = (0.5, −0.5, 0) to a point near k = (−0.49, 0.15, 0.32). The least direct gap is 2.77 eV, at a point near k = (−0.48, 0.46, 0.1). r²SCAN+rVV10's own gap is 1.64 eV, from the zone-boundary point k = (0, 0.5, 0) to a point near k = (−0.49, 0.15, 0.32), and its least direct gap is 1.72 eV. Here k is in the reciprocal axes of the conventional cell."]}, "run_times": {"this_calculation": ["PBE0 single point with band energies (16 atoms, 24 k-points, bands at 9 k-points): 38 s on 32 vCPUs (AMD EPYC)."]}}